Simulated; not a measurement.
{"formula": "SrLaZnGa", "space_group": "F-43m", "property": "plasma frequency and Fermi velocity", "method": {"name": "r²SCAN", "program": "The DFT code and BoltzTraP2 26.3.1", "known_error": "In our tests on 28 metals, its plasma frequencies missed the measured ones by 13% in the median and were mostly too high, most of all in the magnets Fe and FeSn, at 1.7 and 2.6 times the measured."}, "notes": ["BoltzTraP2 interpolated the bands from 413 irreducible k-points. The sums over the Fermi surface are at 300 K, without spin–orbit coupling. The plasma frequency is Drude's, unscreened. All electrons are taken to have one mean free path λ, which isn't calculated. Correlations that make electrons heavier are left out."], "values": {"plasma_frequency_eV": 3.03, "rms_fermi_velocity_1e5_m_per_s": 4.67, "resistivity_times_mean_free_path_1e-16_ohm_m2": 29.6}, "structure": {"cell": {"a": 7.635}, "sites": [["Sr", "4a", 0, 0, 0], ["La", "4b", 0.5, 0.5, 0.5], ["Zn", "4c", 0.25, 0.25, 0.25], ["Ga", "4d", 0.75, 0.75, 0.75]], "relaxed_in": "r²SCAN", "starting_structure": "a calculated one from the Alexandria database"}, "ground_state": {"method": "r²SCAN", "program": "dft", "energy_above_hull_meV_per_atom": 75, "magnetic_order": "none"}, "notes_on_the_results": {"notes": ["On their own k-mesh, these sums have 0.45 states per eV and atom at the Fermi level."]}, "run_times": {"this_property": ["r²SCAN single point with band energies, 7 runs (4 atoms, 432 k-points): from 6 s (bands at 35 k-points) to 30 s (bands at 320 k-points) on 4 vCPUs (AMD EPYC), summing to 2.1 min.", "BoltzTraP2, band interpolation and Boltzmann transport, 4 runs (4 atoms, 4 bands): from 6 s (35 irreducible k-points) to 11 s (413 irreducible k-points) on 4 vCPUs (AMD EPYC), summing to 33 s.", "Together these used 11 vCPU-minutes."]}}